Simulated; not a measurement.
{"formula": "GaAl3Sb4", "space_group": "P-43m", "property": "second-order optical susceptibility", "method": {"name": "r²SCAN perturbation theory to third order, for the electrons at low frequency with the ions held, on the structure from r²SCAN+rVV10", "program": "The DFT code, with our own scripts for the figures over directions", "known_error": "In our tests on CdTe, ZnGeP₂, GaAs and ZnO, whose gaps in r²SCAN are under 1.5 eV, the largest entries were 1.2, 1.2, 1.35 and 3.2 times those measured with infrared light (ZnO's by Zu et al., arXiv:2304.14532), and a smaller entry was far rougher."}, "notes": ["The response has local fields but no excitons, and keeps r²SCAN's own gap, which is about 0.8 eV on its k-mesh, though a mesh can miss the band edges.", "d is half of χ⁽²⁾, in Voigt's notation with x, y and z along a, b and c. Symmetry, and Kleinman's at low frequency, gives the entries that aren't listed, and all change sign in the inverted crystal.", "A powder's d is Kurtz and Perry's root mean square over orientations, which ignores phase matching. The largest d is a size, without its sign.", "A direction in square brackets is a lattice vector's.", "The values leave out spin–orbit coupling.", "The remaining notes are on the crystal's structure and ground state.", "Without spin–orbit coupling, a narrow gap in r²SCAN+rVV10 of a compound of Sb, Te, Hg or Tl can be too wide as well as too narrow.", "With spin–orbit coupling a gap in r²SCAN+rVV10 is usually too narrow, so it needn't be nearer the real one than the gap without."], "structure": {"cell": {"a": 6.146}, "sites": [["Ga", "1a", 0, 0, 0], ["Al", "3c", 0, 0.5, 0.5], ["Sb", "4e", 0.2494, 0.2494, 0.2494]], "relaxed_in": "r²SCAN+rVV10", "starting_structure": "an ordered model of a disordered alloy, made by putting other elements into a structure from the Materials Project or the Crystallography Open Database and relaxing it with the learned potential PET-OMat"}, "values": {"powder_d_pm_per_V": 91.1, "largest_d_with_pump_and_harmonic_polarised_alike_pm_per_V": 124, "light_polarised_for_that_d": "along [111]", "d_pm_per_V": {"d14": 108}, "refractive_index": 3.35, "miller_ratio_pm_per_V": 0.085}, "ground_state": {"method": "r²SCAN+rVV10", "program": "dft", "energy_above_hull_meV_per_atom": 2, "magnetic_order": "none"}, "notes_on_the_results": {"notes": ["Miller's ratio is the powder's d over the cube of the mean linear susceptibility. The run bounds its own numerical error at 0.65 pm/V in an entry of d."]}, "run_times": {"this_property": ["r²SCAN DFPT Raman tensors and χ⁽²⁾ with their ground state (8 atoms, 4×4×4 k-mesh, 10×10×10 k-mesh for the density and further k-points of its own for the field's response): 2.2 min on 16 vCPUs (AMD EPYC)."]}}